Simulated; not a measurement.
{"formula": "Nb2VFe3", "space_group": "R-3m", "property": "Bader charges", "method": {"name": "r²SCAN, with Bader's analysis of the density", "program": "our DFT code", "known_error": "In our tests on over 100 crystals, our DFT code's and VASP's mean charges of an element differed by 0.01 e in the median, and by about 0.3 e at most, in perchlorates, where our DFT code's match a calculation with all the electrons."}, "notes": ["A Bader charge is not an oxidation state: in a salt it's usually smaller, and in an alloy it also counts how the atoms share the space.", "Our own script averages the atoms' charges, and gives any maximum of the density on a bond between two like atoms of a non-metal or metalloid to those atoms.", "Electrons between the atoms, as in an electride, count as an atom's unless the density has a maximum there.", "The remaining notes are on the crystal's structure and ground state.", "r²SCAN can give a metal moments that are too large, or that the real one lacks, and can choose the wrong order."], "structure": {"cell": {"a": 4.885, "c": 12.077}, "sites": [["Nb", "6c", 0, 0, 0.3731], ["V", "3a", 0, 0, 0], ["Fe", "9d", 0.5, 0, 0.5]], "relaxed_in": "r²SCAN", "starting_structure": "a calculated one from the Alexandria database"}, "values": {"mean_charges_e": {"Nb": 0.7, "V": 0.44, "Fe": -0.61}, "mean_basin_volumes_Å3": {"Nb": 15.5, "V": 11.4, "Fe": 13.6}}, "ground_state": {"method": "r²SCAN", "program": "our DFT code", "energy_above_hull_meV_per_atom": 0, "magnetic_order": "antiferromagnetic"}, "run_times": {"this_property": ["Our DFT code, r²SCAN single point with Bader charges (12 atoms, 500 k-points, spin-polarised): 18 s on 16 vCPUs (AMD EPYC)."]}}